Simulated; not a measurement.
{"formula": "K4Br3Cl", "space_group": "Cmmm", "property": "spin–orbit splittings at the band edges", "method": {"name": "r²SCAN with spin–orbit coupling", "program": "dft", "known_error": "In our tests on 11 semiconductors with no atom heavier than tellurium, r²SCAN's split-off energies were typically 5% under the measured ones (in Carrier and Wei, arXiv:cond-mat/0403409), while its gaps are usually too narrow, and its spin splittings have had only one test against measurement (Sakano et al., arXiv:1205.3005)."}, "notes": ["The bands, and so the gap, were made self-consistent with spin–orbit coupling, with no atom moved.", "The crystal has an inversion, which with time reversal keeps every level twofold, so no band's spins are split.", "The remaining notes are on the crystal's structure and ground state.", "The gap of a halide in r²SCAN+rVV10 is typically 25 to 35% too narrow, by our tests."], "caution": "Some of these results are doubtful; see the notes after them.", "structure": {"cell": {"a": 9.148, "b": 12.932, "c": 4.571}, "sites": [["K", "4g", 0.2418, 0, 0], ["K", "4j", 0, 0.2458, 0.5], ["Br", "2c", 0.5, 0, 0.5], ["Br", "4e", 0.25, 0.25, 0], ["Cl", "2d", 0, 0, 0.5]], "relaxed_in": "r²SCAN+rVV10", "starting_structure": "a calculated one from the Alexandria database"}, "values": {"r²SCAN_gap_without_the_coupling_eV": 5.21, "r²SCAN_gap_with_the_coupling_eV": 5.07, "valence_top_at": "Γ", "conduction_bottom_at": "Γ", "valence_spin_splitting_meV": 0, "valence_spin_splitting_coefficient_α_eV_Å": 0, "conduction_spin_splitting_meV": 0, "conduction_spin_splitting_coefficient_α_eV_Å": 0}, "ground_state": {"method": "r²SCAN+rVV10", "program": "dft", "energy_above_hull_meV_per_atom": 4, "magnetic_order": "none"}, "notes_on_the_results": {"notes": ["Without the coupling, the valence edge at Γ has three levels within 61 meV. With it, the second pair of levels there lies 45 meV lower than the first, and the third 288 meV lower. The closest fit to one threefold level has a split-off energy of 262 meV. That doesn't count as a value, since without the coupling another level lies only 211 meV beyond them, and may be among those pairs.", "Without the coupling, the conduction edge isn't a threefold level that lies clear of the other bands, so it gets no split-off energy."]}, "run_times": {"this_property": ["r²SCAN single point, 2 runs (8 atoms): 7 s (32 k-points) and 11 s (128 k-points) on 4 vCPUs (AMD EPYC).", "r²SCAN single point with band energies, 2 runs (8 atoms, 32 k-points): 7 s (bands at 4 k-points) and 13 s (bands at 63 k-points) on 4 vCPUs (AMD EPYC).", "r²SCAN+SOC single point with band energies (8 atoms, 32 k-points, with a search for the band edges over many further k-points): 8 s on 16 vCPUs (AMD EPYC).", "Together these used 4.7 vCPU-minutes."]}}